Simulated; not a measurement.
{"title": "an adsorbed RuF₅ taking F from the terrace, and leaving as RuF₆, on Ru(0001) with 1 F on the cell's terrace", "sort": "a metal adatom's uptake of a ligand, and its desorption", "process": "chemical etching, by neutral molecules or atoms in a vacuum, with no ions, light or solvent", "equation": "*RuF₅ + *F → RuF₆(g)", "notation": "A star marks an atom or group that is bound to the metal, and (g) one molecule in the gas. The adatom is written with every ligand that touches it, whether or not that also touches the terrace.", "surface": "Ru(0001), with one Ru adatom as *RuF₅, and 1 further F on the terrace in each cell (1.0 per nm²). A learned potential relaxed 240 arrangements, and DFT 3 of the lowest that have just those ligands on the adatom, a further F near it and a whole terrace. The lowest that kept those ligands and the terrace in DFT is used, and another form may be lower.", "series": [{"series": "A metal's adatom takes a ligand from the terrace and desorbs (the element that it takes: F; the atoms of that element that it already has: 5; its other ligands, which are O atoms: 0; the atoms of that element on the cell's terrace: 1)", "what_changes": "the metal and its face", "here": "Ru on Ru(0001)"}, {"series": "A metal's adatom takes a ligand from the terrace and desorbs (the metal and its face: Ru on Ru(0001); the element that it takes: F; its other ligands, which are O atoms: 0; the atoms of that element on the cell's terrace: 1)", "what_changes": "the atoms of that element that it already has", "here": 5}, {"series": "A metal's adatom takes a ligand from the terrace and desorbs (the metal and its face: Ru on Ru(0001); the element that it takes: F; the atoms of that element that it already has: 5; its other ligands, which are O atoms: 0)", "what_changes": "the atoms of that element on the cell's terrace", "here": 1}], "method": {"slab": "The slab was cut from the bulk crystal, with 4 atomic layers. The lowest 2 are held at the bulk's places. For this record DFT relaxed all but the 32 held atoms of the slab's 71 (Ru₆₅F₆), in a periodic cell of 10.79 by 10.79 Å at 120° (1.01 nm²) that is 22.5 Å high.", "dft": "Plane-wave PAW DFT, with a cutoff of 570 eV (around which the plane waves fade out), a 3×3 mesh of k-points shifted from Γ by 0.5 and 0.5 of a step, Gaussian smearing of 0.2 eV and a dipole correction. Each gas is one molecule in a box, at the same cutoff. Structures were converged on r²SCAN+rVV10's own forces, to 0.03 eV/Å unless a doubt says otherwise, by our optimiser, in which a learned potential only chooses the next point. Each energy is then a single point with a search for lower electronic states, magnetic ones included. The values in rev-vdW-DF2 and RPBE are such single points on r²SCAN+rVV10's structures, and not those methods' own minima or saddles. RPBE has no dispersion term, so can put a state that dispersion binds, as it does a large adsorbed molecule, far too high.", "search": "Paths were searched with the potential PET-MAD (PET-MAD-S 1.6, learned from r²SCAN without spin), with D3(BJ) added. From 2 choices of reacting atoms it relaxed 240 poses with the bonds half made, tried to climb from 0 of them to saddles, and drove the bonds from 78 other starts, and found 1 path. The choices were of these sorts: with F pulled along the terrace; with F pulled off the terrace. One of the lowest paths was then tried in DFT. A path, or another reaction altogether, may exist. Beside those counts, a second search from 20 new starts, with another learned potential, offered DFT no further path.", "zero_point_terms": "They are harmonic, from the vibrations of 10 atoms at and around the reacting bonds, with all the others held.", "warnings": "The optimiser's points go through the program's interface for dynamics, which can warn of a trajectory's energy whenever the search jumps to an unrelated structure. A real change of electronic state at a given structure shows against its single point, and is then listed as a doubt."}, "known_errors": ["This sort of step hasn't been checked against measurements. In a related check of 14 measured bonds of H, O, Cl and I atoms to metals, r²SCAN+rVV10 overbound by a mean 12% (28% in the four with a halogen), where RPBE erred by 5%.", "In 25 such steps whose site and path were searched again, from other seeds and harder, the barrier moved by a mean 0.09 eV (16%). It fell by 0.1 to 0.2 eV in four, and rose by 0.1 to 0.5 eV in six. ", "Energies are electronic ones, extrapolated to no smearing, with no zero-point, thermal or entropy terms and no spin–orbit coupling. They hold for this slab and coverage, and the slab's size wasn't varied for this case.", "The adatom stands for one that a step edge, an ion or earlier etching has supplied, and the cost of making it isn't included. Real metals often etch through a thicker reacted layer, or as dimers and trimers, which weren't calculated."], "doubts": ["The leaving molecule has an open shell, for which semilocal DFT without spin–orbit coupling is less sure. That bears only on the energies to the gas."], "reacting_bonds": {"mechanism_searched": "The adatom binds one more F, which may also stay bound to the terrace. The path ends at the adsorbed RuF₆, if that has a minimum, and the desorption is then given only as an energy.", "bonds_to_form": ["Ru65–F71"], "bonds_free_to_break_or_stay": ["Ru58–F71", "Ru62–F71"]}, "outcome": "No path for this step was found, so the barrier is unknown. The search ended thus: “It reacted in another way first.” The product is the lowest that a separate search with the potential found, relaxed by DFT.", "values": [{"quantity": "barrier", "definition": "No path was found.", "eV": null}, {"quantity": "reaction energy", "definition": "The energy of the products apart less that of the surface before the step. It's negative where the step releases energy.", "eV": {"r²SCAN+rVV10": 6.49, "rev-vdW-DF2": 5.56, "RPBE": 3.9}, "agreement": "The slab's 2 methods with dispersion agree on the sign, and span 0.93 eV, or 14% of r²SCAN+rVV10's value. RPBE, without dispersion, has the same sign as r²SCAN+rVV10.", "zero_point_term_to_add_eV": {"r²SCAN+rVV10": 0.02}}, {"quantity": "reaction energy to the lowest adsorbed product found", "definition": "The energy of the lowest adsorbed product of a separate search, to which no path was calculated, less that of the surface before the step. In it the adatom is clear of the terrace, and has F at 1.83 Å (clear of the terrace), F at 1.83 Å (clear of the terrace), F at 1.85 Å (clear of the terrace), F at 1.99 Å (on 1 terrace atom), F at 2.00 Å (on 1 terrace atom) and F at 2.00 Å (on 1 terrace atom).", "eV": {"r²SCAN+rVV10": 1.43, "rev-vdW-DF2": 1.4, "RPBE": 0.75}, "agreement": "The slab's 2 methods with dispersion agree on the sign, and span 0.03 eV, or 2% of r²SCAN+rVV10's value. RPBE, without dispersion, has the same sign as r²SCAN+rVV10."}, {"quantity": "desorption energy from the lowest adsorbed product found", "definition": "The energy of the products apart less that of this adsorbed product. No barrier to it was searched for.", "eV": {"r²SCAN+rVV10": 5.06, "rev-vdW-DF2": 4.15, "RPBE": 3.15}, "agreement": "The slab's 2 methods with dispersion agree on the sign, and span 0.91 eV, or 18% of r²SCAN+rVV10's value. RPBE, without dispersion, has the same sign as r²SCAN+rVV10."}], "states": {"about": "All of these are r²SCAN+rVV10's, unless a key names another method. An atom's number is its place in the cell, and a bonded neighbour is any atom within about 1.3 times the sum of the covalent radii, which at a saddle can be a mere contact. Energies count from the surface before the step, with any arriving gas far away. Atoms' moments are Hirshfeld's. Where a molecule has no bound empty level, its LUMO is a state of its box. A d band's centre is taken from 10 eV below the Fermi level to 5 eV above. The dipole is the whole cell's, and is positive where its positive end is on top.", "in_order": [{"state": "the surface before the step", "is": "a minimum", "energy_eV": 0.0, "lengths_Å": {"Ru65–F71": 5.29, "Ru58–F71": 2.25, "Ru62–F71": 2.24}, "bonded_neighbours_Å": {"Ru58": "F71 2.25, 9 Ru at 2.56 to 2.73", "Ru62": "F71 2.24, 9 Ru at 2.58 to 2.74", "Ru65": "F66 1.87, F68 2.00, F67 2.00, F69 2.01, F70 2.06, Ru60 2.52, Ru55 2.52, Ru59 2.87", "F71": "Ru57 2.22, Ru62 2.24, Ru58 2.25"}, "bader_charges_e": {"Ru58": 0.15, "Ru62": 0.14, "Ru65": 1.5, "F71": -0.65}, "work_function_eV": 6.42, "d_band_centres_from_the_fermi_level_eV": {"Ru58": -1.73, "Ru62": -1.72, "Ru65": -1.49}, "dipole_e_Å": -0.72}, {"state": "the surface after the step", "is": "a minimum", "bonded_neighbours_Å": {"Ru58": "9 Ru at 2.57 to 2.70", "Ru62": "9 Ru at 2.57 to 2.70"}, "bader_charges_e": {"Ru58": -0.06, "Ru62": -0.06}, "work_function_eV": 5.15, "dipole_e_Å": 0.02}, {"state": "the leaving gas", "is": "a molecule of RuF₆", "lengths_Å": {"Ru65–F71": 1.82}, "bonded_neighbours_Å": {"Ru65": "F66 1.82, F70 1.82, F69 1.82, F71 1.82, F68 1.82, F67 1.82", "F71": "Ru65 1.82"}, "bader_charges_e": {"Ru65": 2.71, "F71": -0.45}, "moments_muB": {"molecule": 2.0, "Ru65": 1.34, "F66": 0.11, "F67": 0.11, "F68": 0.11}, "homo_lumo_gap_eV": {"r²SCAN+rVV10": 0.34}}]}, "structures": {"about": "Positions in Å of the reacting groups and the atoms that hold them, with the vacuum along +z. The minima and saddles are r²SCAN+rVV10's. The slab is periodic in its plane, so two bonded atoms may be printed a cell apart.", "the surface before the step": "Ru55 1.25 5.37 12.34; Ru56 -0.01 7.77 12.34; Ru57 1.34 10.17 12.29; Ru58 5.41 3.11 12.30; Ru59 4.07 5.44 12.37; Ru60 2.72 7.91 12.34; Ru62 2.67 12.46 12.30; Ru65 2.28 6.47 14.36; F66 2.11 6.56 16.22; F67 3.20 8.25 14.35; F68 1.24 4.76 14.35; F69 4.02 5.48 14.45; F70 0.49 7.49 14.35; F71 1.35 11.66 13.93", "the surface after the step": "Ru55 1.35 5.45 12.30; Ru56 5.39 -1.56 12.30; Ru57 6.74 0.78 12.30; Ru58 5.39 3.12 12.30; Ru59 4.04 5.45 12.30; Ru60 8.09 -1.56 12.30; Ru62 8.09 3.11 12.30"}, "run_times": ["search for an adatom's site with the learned potential PET-MAD and D3(BJ), 2 runs (71 atoms): 399 to 633 s each on 16 vCPUs (AMD EPYC, Intel Xeon).", "r²SCAN+rVV10 relaxation, with the learned potential PET-MAD choosing the steps, 9 runs (64 to 71 atoms): 92 to 3,131 s each on 16 vCPUs (AMD EPYC, Intel Xeon, Intel Xeon Platinum 8488C).", "r²SCAN+rVV10 single point, with a search for lower electronic states, 9 runs (64 to 71 atoms): 591 to 2,392 s each on 16 vCPUs (AMD EPYC, AMD EPYC 9755, Intel Xeon).", "r²SCAN+rVV10 relaxations of a molecule in the DFT code, from several shapes and spins (7 atoms): 425 s on 8 vCPUs (Intel Xeon).", "search for the step's paths with the learned potential PET-MAD and D3(BJ), 2 runs (71 atoms): 2,044 to 3,824 s each on 16 vCPUs (AMD EPYC).", "starts for a second search with the learned potential PET-MAD and D3(BJ), 2 runs (71 atoms): 320 to 703 s each on 8 vCPUs (AMD EPYC).", "searches for saddles and their ends with a learned potential, and not DFT, 2 runs (71 atoms): 94 to 138 s each on one shared H100.", "r²SCAN+rVV10 search for saddles and their ends in the DFT code, with the learned potential PET-MAD choosing the steps, 2 runs (71 atoms): 7,433 to 11,067 s each on 16 vCPUs (Intel Xeon).", "search for the lowest product with the learned potential PET-MAD and D3(BJ) (71 atoms): 149 s on 16 vCPUs (AMD EPYC).", "r²SCAN+rVV10 relaxation of a molecule in the DFT code, with the learned potential PET-MAD choosing the steps (7 atoms): 69 s on 8 vCPUs (AMD EPYC).", "r²SCAN+rVV10 single point of a molecule in the DFT code, with a search for lower electronic states (7 atoms): 44 s on 8 vCPUs (AMD EPYC).", "r²SCAN+rVV10 relaxation of a molecule in the DFT code, with the learned potential PET-MAD choosing the steps (7 atoms): 105 s on 16 vCPUs (AMD EPYC).", "r²SCAN+rVV10 single point of a molecule in the DFT code, with a search for lower electronic states (7 atoms): 89 s on 16 vCPUs (Intel Xeon).", "rev-vdW-DF2 single point of a molecule in the DFT code, with a search for lower electronic states (7 atoms): 50 s on 8 vCPUs (Intel Xeon).", "RPBE single point of a molecule in the DFT code, with a search for lower electronic states (7 atoms): 20 s on 8 vCPUs (AMD EPYC).", "rev-vdW-DF2 single point, with a search for lower electronic states, 3 runs (64 to 71 atoms): 227 to 537 s each on 16 vCPUs (AMD EPYC, Intel Xeon).", "RPBE single point, with a search for lower electronic states, 3 runs (64 to 71 atoms): 235 to 628 s each on 16 vCPUs (AMD EPYC, Intel Xeon).", "r²SCAN+rVV10 force constants by finite differences in the DFT code, 2 runs (64 to 71 atoms): 427 to 2,924 s each on 16 vCPUs (AMD EPYC, Intel Xeon).", "r²SCAN+rVV10 force constants by finite differences in the DFT code (7 atoms): 293 s on 8 vCPUs (AMD EPYC)."]}